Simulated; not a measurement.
{"formula": "CuFeO2", "space_group": "P6_3/mmc", "property": "orbital make-up of the electronic states", "method": {"name": "r²SCAN+U (U = 2.5 eV on Fe), with Löwdin's projections of the states", "program": "our DFT code", "known_error": "In our tests on eleven compounds of Cr to Ni, VASP's U, which acts on other orbitals than our DFT code's, gave the d states 1 to 9 points more of the valence edge, in one made the lowest empty state another band's, and moved the d states' centre up by up to 0.4 eV and the anion's p down by up to 0.6 in the five where those were compared, while another choice of orbitals often changes a share by 10 to 60% of itself."}, "notes": ["Our DFT code projects the states on free atoms' orbitals, made orthogonal by Löwdin's method, and our own script averages over energy, so counts and shares are approximate.", "A shell's centre is the mean energy of the middle 80% of its filled states, over all its element's atoms, and its marks are the means around their 10% and 90% points. Its count includes its share of the bonds, so a formally empty shell has one too.", "What a shell has below the lowest energy that is counted, as in the 2s bands of N, O and F, is left out, so its count can be short.", "Energies are from the valence-band top, and states are counted down to −12 eV. A shell may have gaps between its marks, so its centre is a mean and needn't be a level. Weight in a distant band can pull a mark far out, and the centre too.", "The U lowers the filled states of the shell that it acts on and raises the empty ones, so these figures depend on its size.", "The shares of the highest filled and the lowest empty state are means over any states that are degenerate with them. Those within 0.3 eV can differ, since a flatter band nearby can outweigh that state.", "The rest of the states lies in shells that aren't named, such as most elements' outer s, or in no orbital, as between the atoms. Most metals' empty p shells aren't projected on, so their neighbours' counts and shares take in part of that weight.", "The remaining notes are on the crystal's structure and ground state.", "r²SCAN binds monovalent Cu in oxides too weakly against divalent Cu and the metal, by about 0.1 eV for each Cu atom in our test against measurement. So it makes Cu₂O unstable against CuO and Cu, though the real one is stable.", "In our tests on oxides, the gap in r²SCAN with a U missed measured ones by 0.5 eV on average, and was about as often too wide as too narrow.", "r²SCAN+U can choose the wrong magnetic order, or give one to a crystal that really has none."], "caution": "The crystal's structure or ground state is in some doubt; see the notes after the results.", "values": {"filled_shells": {"Cu 3d": {"electrons_per_atom": 9.6, "centre_eV": -1.52, "lower_mark_eV": -3.5, "upper_mark_eV": -0.6}, "Fe 3d": {"electrons_per_atom": 5.7, "centre_eV": -6.88, "lower_mark_eV": -8.4, "upper_mark_eV": -3.0}, "O 2p": {"electrons_per_atom": 5.2, "centre_eV": -4.54, "lower_mark_eV": -7.3, "upper_mark_eV": -1.6}}, "shares_within_0.3_eV_of_the_valence_band_top_percent": {"Cu 3d": 68, "O 2p": 16, "Fe 3d": 4, "the rest": 12}, "shares_within_0.3_eV_of_the_conduction_band_bottom_percent": {"Fe 3d": 88, "O 2p": 6, "Cu 3d": 2, "the rest": 4}, "shares_of_the_highest_filled_state_percent": {"Cu 3d": 65, "O 2p": 20, "Fe 3d": 5, "the rest": 10}, "shares_of_the_lowest_empty_state_percent": {"Fe 3d": 83, "Cu 3d": 5, "O 2p": 4, "the rest": 8}}, "structure": {"cell": {"a": 3.04, "c": 11.422}, "sites": [["Cu", "2c", "1/3", "2/3", 0.25], ["Fe", "2a", 0, 0, 0], ["O", "4f", "1/3", "2/3", 0.0901]], "relaxed_in": "r²SCAN+U (U = 2.5 eV on Fe)", "starting_structure": "a measured one from the Crystallography Open Database"}, "ground_state": {"method": "r²SCAN+U", "program": "our DFT code", "energy_above_hull_meV_per_atom": 12, "magnetic_order": "antiferromagnetic"}, "notes_on_the_results": {"notes": ["The remaining notes are on the crystal's structure and ground state.", "In its magnetic order, a distortion strains the crystal by up to 0.2%, which is averaged out in the structure that is given."]}, "run_times": {"this_property": ["Our DFT code, r²SCAN+U single point with density of states (32 atoms, 72 k-points, 540-point k-mesh for the density of states, spin-polarised): 97 s on 16 vCPUs (AMD EPYC)."]}}